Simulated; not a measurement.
{"formula": "RbNaNi2Cl8", "space_group": "R-3", "property": "band gap", "method": {"name": "HSE06, without phonons or spin–orbit coupling", "program": "dft", "known_error": "In our tests on 44 magnetic insulators of 3d metals, HSE06 missed the measured gap, mostly an edge of absorption, by 0.7 eV on average, and was usually too wide."}, "notes": ["Whether the gap is direct is judged in the zone of the magnetic cell, which is twice as large as the crystal's primitive cell and folds its bands.", "Excitations within a partly filled d shell can absorb light far below this gap.", "The remaining notes are on the crystal's structure and ground state.", "r²SCAN+U+rVV10 can choose the wrong magnetic order, or give one to a crystal that really has none."], "values": {"band_gap_eV": 2.58, "gap_type": "indirect", "least_direct_gap_eV": 2.62, "sizes_of_the_largest_moments_within_atomic_spheres_μB": {"Ni": 1.9, "Cl": 0.19}}, "structure": {"cell": {"a": 6.317, "c": 26.943}, "sites": [["Rb", "3a", 0, 0, 0], ["Na", "3b", 0, 0, 0.5], ["Ni", "6c", 0, 0, 0.2519], ["Cl", "6c", 0, 0, 0.3317], ["Cl", "18f", -0.0035, 0.3553, 0.4395]], "relaxed_in": "r²SCAN+U+rVV10 (U = 2.4 eV on Ni)", "starting_structure": "a calculated one from the Alexandria database"}, "ground_state": {"method": "r²SCAN+U+rVV10", "program": "dft", "energy_above_hull_meV_per_atom": 177, "band_gap_eV": 1.5, "magnetic_order": "antiferromagnetic"}, "run_times": {"this_property": ["HSE06 single point with band energies (24 atoms, 18 k-points, bands at 9 k-points, spin-polarised): 1.7 min on 32 vCPUs (Intel Xeon)."]}}